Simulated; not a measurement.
{"formula": "BaCu2CrS4", "space_group": "I222", "property": "orbital make-up of the electronic states", "method": {"name": "r²SCAN, with Löwdin's projections of the states", "program": "our DFT code", "known_error": "In our tests on 61 crystals, our DFT code and VASP agreed within 0.05 eV on a centre and 1 point on a share nine times in ten, but another choice of orbitals often changes a share by 10 to 60% of itself, and typically moves a centre by 0.1 eV, or by 0.3 for an early metal's d and 0.7 for a metal's p."}, "notes": ["Our DFT code projects the states on free atoms' orbitals, made orthogonal by Löwdin's method, and our own script averages over energy, so counts and shares are approximate.", "A shell's centre is the mean energy of the middle 80% of its filled states, over all its element's atoms, and its marks are the means around their 10% and 90% points. Its count includes its share of the bonds, so a formally empty shell has one too.", "Energies are from the valence-band top, and states are counted down to −12 eV, or −17 for Ba 5p, Cr 3d and S 3p. A shell may have gaps between its marks, so its centre is a mean and needn't be a level. Weight in a distant band can pull a mark far out, and the centre too.", "The shares of the highest filled and the lowest empty state are means over any states that are degenerate with them. Those within 0.3 eV can differ, since a flatter band nearby can outweigh that state.", "The rest of the states lies in shells that aren't named, such as most elements' outer s, or in no orbital, as between the atoms. Most metals' empty p shells aren't projected on, so their neighbours' counts and shares take in part of that weight.", "The empty d shell of Ba is projected on for the shares, and not for the counts.", "The d shell of Ba is wide enough to take in part of the neighbours' states, so its weight in the filled states can be too high.", "These states are calculated without spin–orbit coupling, which would split Ba 5p.", "The remaining notes are on the crystal's structure and ground state.", "r²SCAN can choose the wrong magnetic order, or give one to a crystal that really has none."], "caution": "The crystal's structure or ground state is in some doubt; see the notes after the results.", "values": {"filled_shells": {"Ba 5p": {"electrons_per_atom": 6.0, "centre_eV": -13.06, "lower_mark_eV": -13.9, "upper_mark_eV": -12.4}, "Cu 3d": {"electrons_per_atom": 9.7, "centre_eV": -2.25, "lower_mark_eV": -3.9, "upper_mark_eV": -1.3}, "Cr 3d": {"electrons_per_atom": 4.7, "centre_eV": -3.03, "lower_mark_eV": -5.9, "upper_mark_eV": -1.0}, "S 3p": {"electrons_per_atom": 4.9, "centre_eV": -3.43, "lower_mark_eV": -5.1, "upper_mark_eV": -1.3}}, "shares_within_0.3_eV_of_the_valence_band_top_percent": {"Cu 3d": 40, "S 3p": 39, "Cr 3d": 7, "Ba 5d": 1, "the rest": 13}, "shares_within_0.3_eV_of_the_conduction_band_bottom_percent": {"Cr 3d": 46, "S 3p": 38, "Cu 3d": 4, "Ba 5d": 2, "the rest": 9}, "shares_of_the_highest_filled_state_percent": {"Cu 3d": 39, "S 3p": 39, "Cr 3d": 8, "the rest": 14}, "shares_of_the_lowest_empty_state_percent": {"Cr 3d": 46, "S 3p": 38, "Cu 3d": 4, "Ba 5d": 3, "the rest": 9}}, "structure": {"cell": {"a": 6.002, "b": 7.379, "c": 8.155}, "sites": [["Ba", "2a", 0, 0, 0], ["Cu", "4j", 0, 0.5, 0.153], ["Cr", "2c", 0, 0, 0.5], ["S", "8k", 0.2066, 0.1713, 0.3378]], "relaxed_in": "r²SCAN", "starting_structure": "a calculated one from the Alexandria database"}, "ground_state": {"method": "r²SCAN", "program": "our DFT code", "energy_above_hull_meV_per_atom": 123, "magnetic_order": "antiferromagnetic"}, "notes_on_the_results": {"notes": ["The highest energy at which Ba 5p holds most of the states is −12.25 eV, and the next band begins 6.25 eV above that.", "The remaining notes are on the crystal's structure and ground state.", "Without a U, the gap in r²SCAN of a compound with moments on an open d shell can be several times too narrow."]}, "run_times": {"this_property": ["Our DFT code, r²SCAN single point with density of states, 2 runs (16 atoms, 75 k-points, 600-point k-mesh for the density of states, spin-polarised): 3.0 min each on 16 vCPUs (AMD EPYC).", "Of these, the runs added for the analysis of the shells (methods run: r²SCAN) used 48 vCPU-minutes.", "Of these, the runs added for the analysis of the band edges (methods run: r²SCAN) used 48 vCPU-minutes.", "A calculation may also rest on runs that weren't added for it."]}}